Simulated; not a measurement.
{"material": "amorphous Hf₀.₇B₀.₃O₁.₈₅ on GaN", "family": "amorphous insulators on GaN and silicon carbide", "design": {"channel": "GaN", "host": "Hf", "guest": "B", "share": 0.3, "nitrogen": 0}, "what": "one periodic stack of amorphous Hf₀.₇B₀.₃O₁.₈₅ and GaN(0001), with two interfaces", "formula": "Ga120Hf28B12H18N120O83", "method": "Quenched from the melt with the learned potential PET-MAD, and partly relaxed in r²SCAN with the channel's inner planes held. The barriers use this stack's line-up, HSE06 edges for the channel, and dielectric-dependent PBE0 edges for the vibrating glass. The channel is two mirrored halves, whose backs are capped with hydrogen and face each other across a gap.", "check_against_measurements": {"summary": "Barriers for holes were compared with 18 photoemission values from three groups, mostly of simple oxides on GaN. A change of insulator within one group's values was 0.63 eV off, against 1.03 eV for predicting no change, but among the metal oxides alone it was hardly better than predicting no change. Barriers for electrons failed the same check (1.6 eV off, no better than no change), and oxynitrides, the interface's own dipole and the other properties are unchecked.", "properties": {"barrier for holes": {"bar": "missed, with an error in a change of 0.63 eV, where 0.5 was allowed and predicting no change gives 1.03", "least_change_taken_as_resolved": "0.65 eV"}}, "failed": {"barrier for electrons": "an error in a change of 1.63 eV, against a bar of 0.50 and 1.60 for predicting no change"}}, "known_limit": "Against 12 measured cases on GaN and SiC, ten of this method's conduction edges were within about 0.8 eV, as often high as low. MgO's was about 3 eV too low, and that of an oxide of Al and Ti 1.5 eV too high. So a change in the barrier for electrons between insulators was no better than predicting none.", "caveats": ["By our own rule, a cell is partly crystallised if its cations' strongest Bragg peak is over half a perfect crystal's. Glassy ones have 0.15 to 0.4 of it, and some lie between.", "The hybrid's gaps of these glasses can miss those of real films by about 2 eV either way. Silica's is 9.9 eV against a measured 8.9 (Afanas'ev and Stesmans, 2000), and MgO's barriers on GaN are 2.3 eV for holes and 0.1 for electrons, against a measured 1.2 and 2.8 (Supardan and colleagues, 2019)."], "against_photoemission": "This very pair wasn't compared. In the check's HfO₂ on GaN, the barrier for holes is 0.31 eV above the median of 2 series of measurements (whose values span 1.3 eV). This design may miss by another amount.", "quench_ps": 13.8, "partly_crystallised": false, "strongest_bragg_peak_of_the_cations": 0.206, "barriers_ev": {"electrons": 2.512, "holes": 1.145}, "r2scan_gap_at_one_k_point_ev": 1.75, "largest_force_left_ev_angstrom": 0.117, "structure_from_learned_potential": {"lattice_angstrom": [[9.567, 5.524, 0.0], [-9.567, 5.524, 0.0], [0.0, 0.0, 46.317]], "sites_fractional": [["Ga", 0.9913, 0.4949, 0.6054], ["Ga", 0.1619, 0.8309, 0.6086], ["Ga", 0.9961, 0.0023, 0.6044], ["Ga", 0.1647, 0.3334, 0.6025], ["Ga", 0.3219, 0.6603, 0.6074], ["Ga", 0.3263, 0.1677, 0.6052], ["Ga", 0.4994, 0.5026, 0.6062], ["Ga", 0.6658, 0.8321, 0.6057], ["Ga", 0.4983, 0.0005, 0.5993], ["Ga", 0.6615, 0.3321, 0.6061], ["Ga", 0.8288, 0.665, 0.606], ["Ga", 0.831, 0.1645, 0.6006], ["N", 0.1592, 0.6655, 0.5927], ["N", 0.329, 0.9986, 0.5934], ["N", 0.1615, 0.1655, 0.5892], ["N", 0.3324, 0.5021, 0.5915], ["N", 0.4937, 0.8292, 0.5938], ["N", 0.495, 0.3328, 0.5927], ["N", 0.6635, 0.6667, 0.5911], ["N", 0.8288, 0.9953, 0.59], ["N", 0.662, 0.1664, 0.5898], ["N", 0.8277, 0.4981, 0.5916], ["N", 0.9993, 0.8349, 0.5935], ["N", 0.9989, 0.3348, 0.5905], ["Ga", 0.1657, 0.6667, 0.5503], ["Ga", 0.3307, 0.9995, 0.5496], ["Ga", 0.1658, 0.1664, 0.5484], ["Ga", 0.3341, 0.5007, 0.5496], ["Ga", 0.4993, 0.8309, 0.5496], ["Ga", 0.4995, 0.3338, 0.5502], ["Ga", 0.6664, 0.6663, 0.5496], ["Ga", 0.8332, 0.9985, 0.5486], ["Ga", 0.6667, 0.1681, 0.548], ["Ga", 0.8327, 0.5, 0.5498], ["Ga", 1.0, 0.8333, 0.5505], ["Ga", 0.001, 0.3348, 0.5487], ["N", 0.0, 0.5, 0.5359], ["N", 0.1667, 0.8333, 0.5359], ["N", 0.0, 0.0, 0.5359], ["N", 0.1667, 0.3333, 0.5359], ["N", 0.3333, 0.6667, 0.5359], ["N", 0.3333, 0.1667, 0.5359], ["N", 0.5, 0.5, 0.5359], ["N", 0.6667, 0.8333, 0.5359], ["N", 0.5, 0.0, 0.5359], ["N", 0.6667, 0.3333, 0.5359], ["N", 0.8333, 0.6667, 0.5359], ["N", 0.8333, 0.1667, 0.5359], ["Ga", 0.0, 0.5, 0.4936], ["Ga", 0.1667, 0.8333, 0.4936], ["Ga", 0.0, 0.0, 0.4936], ["Ga", 0.1667, 0.3333, 0.4936], ["Ga", 0.3333, 0.6667, 0.4936], ["Ga", 0.3333, 0.1667, 0.4936], ["Ga", 0.5, 0.5, 0.4936], ["Ga", 0.6667, 0.8333, 0.4936], ["Ga", 0.5, 0.0, 0.4936], ["Ga", 0.6667, 0.3333, 0.4936], ["Ga", 0.8333, 0.6667, 0.4936], ["Ga", 0.8333, 0.1667, 0.4936], ["N", 0.1667, 0.6667, 0.4798], ["N", 0.3333, 1.0, 0.4798], ["N", 0.1667, 0.1667, 0.4798], ["N", 0.3333, 0.5, 0.4798], ["N", 0.5, 0.8333, 0.4798], ["N", 0.5, 0.3333, 0.4798], ["N", 0.6667, 0.6667, 0.4798], ["N", 0.8333, 1.0, 0.4798], ["N", 0.6667, 0.1667, 0.4798], ["N", 0.8333, 0.5, 0.4798], ["N", 0.0, 0.8333, 0.4798], ["N", 1.0, 0.3333, 0.4798], ["Ga", 0.1667, 0.6667, 0.4376], ["Ga", 0.3333, 1.0, 0.4376], ["Ga", 0.1667, 0.1667, 0.4376], ["Ga", 0.3333, 0.5, 0.4376], ["Ga", 0.5, 0.8333, 0.4376], ["Ga", 0.5, 0.3333, 0.4376], ["Ga", 0.6667, 0.6667, 0.4376], ["Ga", 0.8333, 1.0, 0.4376], ["Ga", 0.6667, 0.1667, 0.4376], ["Ga", 0.8333, 0.5, 0.4376], ["Ga", 0.0, 0.8333, 0.4376], ["Ga", 1.0, 0.3333, 0.4376], ["N", 0.0, 0.5, 0.4237], ["N", 0.1667, 0.8333, 0.4237], ["N", 0.0, 0.0, 0.4237], ["N", 0.1667, 0.3333, 0.4237], ["N", 0.3333, 0.6667, 0.4237], ["N", 0.3333, 0.1667, 0.4237], ["N", 0.5, 0.5, 0.4237], ["N", 0.6667, 0.8333, 0.4237], ["N", 0.5, 0.0, 0.4237], ["N", 0.6667, 0.3333, 0.4237], ["N", 0.8333, 0.6667, 0.4237], ["N", 0.8333, 0.1667, 0.4237], ["Ga", 0.0, 0.5, 0.3815], ["Ga", 0.1667, 0.8333, 0.3815], ["Ga", 0.0, 0.0, 0.3815], ["Ga", 0.1667, 0.3333, 0.3815], ["Ga", 0.3333, 0.6667, 0.3815], ["Ga", 0.3333, 0.1667, 0.3815], ["Ga", 0.5, 0.5, 0.3815], ["Ga", 0.6667, 0.8333, 0.3815], ["Ga", 0.5, 0.0, 0.3815], ["Ga", 0.6667, 0.3333, 0.3815], ["Ga", 0.8333, 0.6667, 0.3815], ["Ga", 0.8333, 0.1667, 0.3815], ["N", 0.1667, 0.6667, 0.3677], ["N", 0.3333, 1.0, 0.3677], ["N", 0.1667, 0.1667, 0.3677], ["N", 0.3333, 0.5, 0.3677], ["N", 0.5, 0.8333, 0.3677], ["N", 0.5, 0.3333, 0.3677], ["N", 0.6667, 0.6667, 0.3677], ["N", 0.8333, 1.0, 0.3677], ["N", 0.6667, 0.1667, 0.3677], ["N", 0.8333, 0.5, 0.3677], ["N", 0.0, 0.8333, 0.3677], ["N", 1.0, 0.3333, 0.3677], ["H", 0.3333, 1.0, 0.3456], ["H", 0.1667, 0.1667, 0.3456], ["H", 0.3333, 0.5, 0.3456], ["H", 0.5, 0.8333, 0.3456], ["H", 0.6667, 0.6667, 0.3456], ["H", 0.6667, 0.1667, 0.3456], ["H", 0.8333, 0.5, 0.3456], ["H", 0.0, 0.8333, 0.3456], ["H", 1.0, 0.3333, 0.3456], ["Ga", 0.9991, 0.5041, 0.9978], ["Ga", 0.163, 0.8374, 0.0041], ["Ga", 0.9964, 0.0018, 0.9986], ["Ga", 0.1653, 0.3359, 0.9974], ["Ga", 0.3335, 0.6687, 0.9998], ["Ga", 0.3281, 0.1645, 0.9988], ["Ga", 0.4976, 0.5026, 0.0004], ["Ga", 0.6661, 0.8368, 0.0016], ["Ga", 0.497, 0.9999, 0.0007], ["Ga", 0.6674, 0.3334, 0.0002], ["Ga", 0.8318, 0.6668, 0.9993], ["Ga", 0.834, 0.1684, 0.0007], ["N", 0.1656, 0.6677, 0.0135], ["N", 0.3325, 0.0038, 0.0149], ["N", 0.1648, 0.1699, 0.0129], ["N", 0.3319, 0.5019, 0.0135], ["N", 0.4967, 0.8331, 0.0143], ["N", 0.4982, 0.3337, 0.0123], ["N", 0.665, 0.6655, 0.0142], ["N", 0.8338, 0.0025, 0.0145], ["N", 0.6653, 0.1682, 0.0146], ["N", 0.8331, 0.5004, 0.0133], ["N", 0.993, 0.8338, 0.0145], ["N", 0.0017, 0.3396, 0.0126], ["Ga", 0.1664, 0.6657, 0.0559], ["Ga", 0.3342, 0.0015, 0.0565], ["Ga", 0.1664, 0.1673, 0.0551], ["Ga", 0.3329, 0.5, 0.0557], ["Ga", 0.4994, 0.8331, 0.0562], ["Ga", 0.4997, 0.3331, 0.0554], ["Ga", 0.6667, 0.6662, 0.056], ["Ga", 0.8341, 0.0005, 0.0561], ["Ga", 0.6668, 0.167, 0.0562], ["Ga", 0.8339, 0.5002, 0.0556], ["Ga", 0.9979, 0.8335, 0.0563], ["Ga", 0.001, 0.3348, 0.0552], ["N", 0.0, 0.5, 0.0699], ["N", 0.1667, 0.8333, 0.0699], ["N", 0.0, 0.0, 0.0699], ["N", 0.1667, 0.3333, 0.0699], ["N", 0.3333, 0.6667, 0.0699], ["N", 0.3333, 0.1667, 0.0699], ["N", 0.5, 0.5, 0.0699], ["N", 0.6667, 0.8333, 0.0699], ["N", 0.5, 0.0, 0.0699], ["N", 0.6667, 0.3333, 0.0699], ["N", 0.8333, 0.6667, 0.0699], ["N", 0.8333, 0.1667, 0.0699], ["Ga", 0.0, 0.5, 0.1121], ["Ga", 0.1667, 0.8333, 0.1121], ["Ga", 0.0, 0.0, 0.1121], ["Ga", 0.1667, 0.3333, 0.1121], ["Ga", 0.3333, 0.6667, 0.1121], ["Ga", 0.3333, 0.1667, 0.1121], ["Ga", 0.5, 0.5, 0.1121], ["Ga", 0.6667, 0.8333, 0.1121], ["Ga", 0.5, 0.0, 0.1121], ["Ga", 0.6667, 0.3333, 0.1121], ["Ga", 0.8333, 0.6667, 0.1121], ["Ga", 0.8333, 0.1667, 0.1121], ["N", 0.1667, 0.6667, 0.126], ["N", 0.3333, 1.0, 0.126], ["N", 0.1667, 0.1667, 0.126], ["N", 0.3333, 0.5, 0.126], ["N", 0.5, 0.8333, 0.126], ["N", 0.5, 0.3333, 0.126], ["N", 0.6667, 0.6667, 0.126], ["N", 0.8333, 1.0, 0.126], ["N", 0.6667, 0.1667, 0.126], ["N", 0.8333, 0.5, 0.126], ["N", 0.0, 0.8333, 0.126], ["N", 1.0, 0.3333, 0.126], ["Ga", 0.1667, 0.6667, 0.1682], ["Ga", 0.3333, 1.0, 0.1682], ["Ga", 0.1667, 0.1667, 0.1682], ["Ga", 0.3333, 0.5, 0.1682], ["Ga", 0.5, 0.8333, 0.1682], ["Ga", 0.5, 0.3333, 0.1682], ["Ga", 0.6667, 0.6667, 0.1682], ["Ga", 0.8333, 1.0, 0.1682], ["Ga", 0.6667, 0.1667, 0.1682], ["Ga", 0.8333, 0.5, 0.1682], ["Ga", 0.0, 0.8333, 0.1682], ["Ga", 1.0, 0.3333, 0.1682], ["N", 0.0, 0.5, 0.182], ["N", 0.1667, 0.8333, 0.182], ["N", 0.0, 0.0, 0.182], ["N", 0.1667, 0.3333, 0.182], ["N", 0.3333, 0.6667, 0.182], ["N", 0.3333, 0.1667, 0.182], ["N", 0.5, 0.5, 0.182], ["N", 0.6667, 0.8333, 0.182], ["N", 0.5, 0.0, 0.182], ["N", 0.6667, 0.3333, 0.182], ["N", 0.8333, 0.6667, 0.182], ["N", 0.8333, 0.1667, 0.182], ["Ga", 0.0, 0.5, 0.2243], ["Ga", 0.1667, 0.8333, 0.2243], ["Ga", 0.0, 0.0, 0.2243], ["Ga", 0.1667, 0.3333, 0.2243], ["Ga", 0.3333, 0.6667, 0.2243], ["Ga", 0.3333, 0.1667, 0.2243], ["Ga", 0.5, 0.5, 0.2243], ["Ga", 0.6667, 0.8333, 0.2243], ["Ga", 0.5, 0.0, 0.2243], ["Ga", 0.6667, 0.3333, 0.2243], ["Ga", 0.8333, 0.6667, 0.2243], ["Ga", 0.8333, 0.1667, 0.2243], ["N", 0.1667, 0.6667, 0.2381], ["N", 0.3333, 1.0, 0.2381], ["N", 0.1667, 0.1667, 0.2381], ["N", 0.3333, 0.5, 0.2381], ["N", 0.5, 0.8333, 0.2381], ["N", 0.5, 0.3333, 0.2381], ["N", 0.6667, 0.6667, 0.2381], ["N", 0.8333, 1.0, 0.2381], ["N", 0.6667, 0.1667, 0.2381], ["N", 0.8333, 0.5, 0.2381], ["N", 0.0, 0.8333, 0.2381], ["N", 1.0, 0.3333, 0.2381], ["H", 0.3333, 1.0, 0.2601], ["H", 0.1667, 0.1667, 0.2601], ["H", 0.3333, 0.5, 0.2601], ["H", 0.5, 0.8333, 0.2601], ["H", 0.6667, 0.6667, 0.2601], ["H", 0.6667, 0.1667, 0.2601], ["H", 0.8333, 0.5, 0.2601], ["H", 0.0, 0.8333, 0.2601], ["H", 1.0, 0.3333, 0.2601], ["B", 0.5639, 0.2605, 0.8413], ["B", 0.4968, 0.7296, 0.715], ["O", 0.0118, 0.0651, 0.6441], ["O", 0.0522, 0.0899, 0.7324], ["O", 0.6559, 0.4983, 0.9174], ["O", 0.3192, 0.0752, 0.7905], ["O", 0.8817, 0.5644, 0.8875], ["O", 0.8156, 0.3117, 0.9118], ["O", 0.3143, 0.6611, 0.9583], ["O", 0.7468, 0.3415, 0.7618], ["Hf", 0.8527, 0.1874, 0.884], ["Hf", 0.185, 0.7128, 0.9395], ["O", 0.3262, 0.1508, 0.7356], ["O", 0.2829, 0.8915, 0.9166], ["O", 0.6762, 0.692, 0.8611], ["O", 0.8967, 0.663, 0.8371], ["O", 0.1495, 0.6005, 0.9037], ["O", 0.0004, 0.5467, 0.9571], ["O", 0.6592, 0.3014, 0.6443], ["Hf", 0.6715, 0.687, 0.9383], ["O", 0.0237, 0.8449, 0.7535], ["B", 0.061, 0.9961, 0.833], ["O", 0.5623, 0.237, 0.8123], ["O", 0.0125, 0.4214, 0.8682], ["O", 0.6632, 0.0524, 0.8091], ["O", 0.8254, 0.8676, 0.6921], ["Hf", 0.8656, 0.4649, 0.849], ["O", 0.9919, 0.9195, 0.8559], ["O", 0.1074, 0.9363, 0.684], ["Hf", 0.5202, 0.5815, 0.835], ["Hf", 0.8295, 0.492, 0.9295], ["O", 0.6914, 0.8462, 0.6452], ["O", 0.3396, 0.9719, 0.6802], ["O", 0.108, 0.3527, 0.756], ["O", 0.5047, 0.005, 0.9619], ["O", 0.8076, 0.6401, 0.9596], ["B", 0.2117, 0.3691, 0.7737], ["O", 0.502, 0.6779, 0.9123], ["O", 0.187, 0.3097, 0.6424], ["Hf", 0.8802, 0.7497, 0.8786], ["O", 0.6614, 0.3723, 0.8552], ["O", 0.4599, 0.8257, 0.7088], ["O", 0.4945, 0.6451, 0.6915], ["O", 0.82, 0.1545, 0.6389], ["Hf", 0.4959, 0.0206, 0.7075], ["O", 0.0142, 0.0042, 0.9595], ["O", 0.4884, 0.5009, 0.9585], ["Hf", 0.6665, 0.1366, 0.9401], ["O", 0.5411, 0.7058, 0.74], ["O", 0.7768, 0.8235, 0.9055], ["O", 0.8052, 0.5734, 0.7677], ["Hf", 0.3256, 0.4848, 0.671], ["O", 0.3519, 0.3852, 0.8471], ["O", 0.1676, 0.4908, 0.6942], ["O", 0.1326, 0.7299, 0.7963], ["O", 0.5252, 0.0495, 0.7487], ["Hf", 0.1081, 0.6066, 0.6731], ["B", 0.8053, 0.4513, 0.7796], ["B", 0.7297, 0.091, 0.8342], ["O", 0.8273, 0.1728, 0.962], ["O", 0.6689, 0.3292, 0.9583], ["B", 0.2056, 0.9152, 0.6715], ["O", 0.1873, 0.3696, 0.9586], ["O", 0.4294, 0.1735, 0.8528], ["O", 0.1588, 0.8467, 0.9647], ["Hf", 0.4892, 0.3214, 0.9358], ["O", 0.4456, 0.905, 0.8684], ["O", 0.3219, 0.4987, 0.7791], ["Hf", 0.6845, 0.6796, 0.671], ["O", 0.5089, 0.4362, 0.8035], ["O", 0.5239, 0.183, 0.9122], ["O", 0.2754, 0.617, 0.6458], ["O", 0.7446, 0.0046, 0.854], ["O", 0.9416, 0.2115, 0.6892], ["O", 0.2522, 0.7361, 0.8394], ["Hf", 0.5164, 0.5623, 0.7688], ["B", 0.1206, 0.487, 0.8874], ["O", 0.7929, 0.2297, 0.8448], ["Hf", 0.3227, 0.5009, 0.932], ["B", 0.4493, 0.2627, 0.7293], ["Hf", 0.2174, 0.2525, 0.8784], ["O", 0.5035, 0.5277, 0.6458], ["O", 0.0084, 0.8037, 0.9133], ["Hf", 0.7187, 0.4363, 0.727], ["O", 0.2319, 0.0879, 0.8967], ["O", 0.8797, 0.4751, 0.8041], ["B", 0.1544, 0.1688, 0.6458], ["O", 0.9664, 0.4671, 0.6455], ["O", 0.6646, 0.8197, 0.9631], ["Hf", 0.9578, 0.7241, 0.7961], ["O", 0.5465, 0.2526, 0.711], ["O", 0.3286, 0.162, 0.9582], ["O", 0.8083, 0.659, 0.6445], ["O", 0.6719, 0.0811, 0.6847], ["Hf", 0.7966, 0.2877, 0.6677], ["O", 0.0341, 0.9407, 0.8047], ["O", 0.6045, 0.6946, 0.8001], ["Hf", 0.8238, 0.0251, 0.6704], ["Hf", 0.3579, 0.2451, 0.8151], ["Hf", 0.5017, 0.0516, 0.7895], ["Hf", 0.3836, 0.0366, 0.8884], ["Hf", 0.0981, 0.2762, 0.7171], ["O", 0.017, 0.171, 0.8859], ["Hf", 0.1588, 0.0543, 0.7627], ["O", 0.2192, 0.2508, 0.7832], ["O", 0.5114, 0.3994, 0.7411], ["O", 0.2749, 0.3283, 0.6974], ["Hf", 0.6212, 0.8339, 0.8837], ["O", 0.4513, 0.7114, 0.8519], ["O", 0.2098, 0.4363, 0.8924], ["B", 0.2551, 0.7722, 0.8106], ["O", 0.3638, 0.3566, 0.9108], ["O", 0.3786, 0.8517, 0.7977], ["O", 0.1637, 0.8087, 0.6488], ["O", 0.255, 0.1343, 0.6422], ["B", 0.38, 0.784, 0.8528], ["O", 0.8427, 0.4115, 0.7008], ["O", 0.0458, 0.689, 0.7024], ["O", 0.1657, 0.1324, 0.8375], ["Hf", 0.9641, 0.8072, 0.7117], ["O", 0.6857, 0.0264, 0.9062], ["O", 0.7615, 0.6207, 0.7064], ["Hf", 0.1384, 0.9744, 0.9357]]}, "structure_after_r2scan": {"lattice_angstrom": [[9.567, 5.524, 0.0], [-9.567, 5.524, 0.0], [0.0, 0.0, 46.317]], "sites_fractional": [["Ga", 0.9932, 0.4927, 0.6056], ["Ga", 0.1632, 0.8278, 0.6096], ["Ga", 0.999, 0.0013, 0.6048], ["Ga", 0.167, 0.3322, 0.6034], ["Ga", 0.3213, 0.6573, 0.6088], ["Ga", 0.3294, 0.1658, 0.6056], ["Ga", 0.5012, 0.5017, 0.6068], ["Ga", 0.6681, 0.8307, 0.6066], ["Ga", 0.4998, 0.9989, 0.6], ["Ga", 0.6633, 0.3309, 0.6062], ["Ga", 0.8309, 0.6631, 0.6064], ["Ga", 0.8339, 0.1638, 0.6012], ["N", 0.1608, 0.6638, 0.593], ["N", 0.33, 0.9962, 0.5935], ["N", 0.1643, 0.1648, 0.5896], ["N", 0.3339, 0.5009, 0.5921], ["N", 0.4949, 0.827, 0.5945], ["N", 0.4969, 0.3321, 0.5928], ["N", 0.6658, 0.6658, 0.5915], ["N", 0.8312, 0.9944, 0.5905], ["N", 0.6646, 0.1647, 0.5902], ["N", 0.8294, 0.4964, 0.5917], ["N", 0.0013, 0.8335, 0.5938], ["N", 0.0016, 0.3329, 0.5905], ["Ga", 0.1659, 0.6665, 0.5507], ["Ga", 0.3307, 0.9991, 0.5498], ["Ga", 0.166, 0.1665, 0.5487], ["Ga", 0.3341, 0.5006, 0.5501], ["Ga", 0.4992, 0.8303, 0.5501], ["Ga", 0.4997, 0.3339, 0.5503], ["Ga", 0.6667, 0.6662, 0.55], ["Ga", 0.8333, 0.9983, 0.549], ["Ga", 0.667, 0.168, 0.5484], ["Ga", 0.8329, 0.4999, 0.5499], ["Ga", 0.0003, 0.8331, 0.5507], ["Ga", 0.0014, 0.3346, 0.5489], ["N", 0.0, 0.5, 0.5359], ["N", 0.1667, 0.8333, 0.5359], ["N", 0.0, 0.0, 0.5359], ["N", 0.1667, 0.3333, 0.5359], ["N", 0.3333, 0.6667, 0.5359], ["N", 0.3333, 0.1667, 0.5359], ["N", 0.5, 0.5, 0.5359], ["N", 0.6667, 0.8333, 0.5359], ["N", 0.5, 0.0, 0.5359], ["N", 0.6667, 0.3333, 0.5359], ["N", 0.8333, 0.6667, 0.5359], ["N", 0.8333, 0.1667, 0.5359], ["Ga", 0.0, 0.5, 0.4936], ["Ga", 0.1667, 0.8333, 0.4936], ["Ga", 0.0, 0.0, 0.4936], ["Ga", 0.1667, 0.3333, 0.4936], ["Ga", 0.3333, 0.6667, 0.4936], ["Ga", 0.3333, 0.1667, 0.4936], ["Ga", 0.5, 0.5, 0.4936], ["Ga", 0.6667, 0.8333, 0.4936], ["Ga", 0.5, 0.0, 0.4936], ["Ga", 0.6667, 0.3333, 0.4936], ["Ga", 0.8333, 0.6667, 0.4936], ["Ga", 0.8333, 0.1667, 0.4936], ["N", 0.1667, 0.6667, 0.4798], ["N", 0.3333, 1.0, 0.4798], ["N", 0.1667, 0.1667, 0.4798], ["N", 0.3333, 0.5, 0.4798], ["N", 0.5, 0.8333, 0.4798], ["N", 0.5, 0.3333, 0.4798], ["N", 0.6667, 0.6667, 0.4798], ["N", 0.8333, 1.0, 0.4798], ["N", 0.6667, 0.1667, 0.4798], ["N", 0.8333, 0.5, 0.4798], ["N", 0.0, 0.8333, 0.4798], ["N", 1.0, 0.3333, 0.4798], ["Ga", 0.1667, 0.6667, 0.4376], ["Ga", 0.3333, 1.0, 0.4376], ["Ga", 0.1667, 0.1667, 0.4376], ["Ga", 0.3333, 0.5, 0.4376], ["Ga", 0.5, 0.8333, 0.4376], ["Ga", 0.5, 0.3333, 0.4376], ["Ga", 0.6667, 0.6667, 0.4376], ["Ga", 0.8333, 1.0, 0.4376], ["Ga", 0.6667, 0.1667, 0.4376], ["Ga", 0.8333, 0.5, 0.4376], ["Ga", 0.0, 0.8333, 0.4376], ["Ga", 1.0, 0.3333, 0.4376], ["N", 0.0, 0.5, 0.4237], ["N", 0.1667, 0.8333, 0.4237], ["N", 0.0, 0.0, 0.4237], ["N", 0.1667, 0.3333, 0.4237], ["N", 0.3333, 0.6667, 0.4237], ["N", 0.3333, 0.1667, 0.4237], ["N", 0.5, 0.5, 0.4237], ["N", 0.6667, 0.8333, 0.4237], ["N", 0.5, 0.0, 0.4237], ["N", 0.6667, 0.3333, 0.4237], ["N", 0.8333, 0.6667, 0.4237], ["N", 0.8333, 0.1667, 0.4237], ["Ga", 0.0, 0.5, 0.3815], ["Ga", 0.1667, 0.8333, 0.3815], ["Ga", 0.0, 0.0, 0.3815], ["Ga", 0.1667, 0.3333, 0.3815], ["Ga", 0.3333, 0.6667, 0.3815], ["Ga", 0.3333, 0.1667, 0.3815], ["Ga", 0.5, 0.5, 0.3815], ["Ga", 0.6667, 0.8333, 0.3815], ["Ga", 0.5, 0.0, 0.3815], ["Ga", 0.6667, 0.3333, 0.3815], ["Ga", 0.8333, 0.6667, 0.3815], ["Ga", 0.8333, 0.1667, 0.3815], ["N", 0.1667, 0.6667, 0.3677], ["N", 0.3333, 1.0, 0.3677], ["N", 0.1667, 0.1667, 0.3677], ["N", 0.3333, 0.5, 0.3677], ["N", 0.5, 0.8333, 0.3677], ["N", 0.5, 0.3333, 0.3677], ["N", 0.6667, 0.6667, 0.3677], ["N", 0.8333, 1.0, 0.3677], ["N", 0.6667, 0.1667, 0.3677], ["N", 0.8333, 0.5, 0.3677], ["N", 0.0, 0.8333, 0.3677], ["N", 1.0, 0.3333, 0.3677], ["H", 0.3333, 1.0, 0.3456], ["H", 0.1667, 0.1667, 0.3456], ["H", 0.3333, 0.5, 0.3456], ["H", 0.5, 0.8333, 0.3456], ["H", 0.6667, 0.6667, 0.3456], ["H", 0.6667, 0.1667, 0.3456], ["H", 0.8333, 0.5, 0.3456], ["H", 0.0, 0.8333, 0.3456], ["H", 1.0, 0.3333, 0.3456], ["Ga", 0.0027, 0.5056, 0.9983], ["Ga", 0.1669, 0.8384, 0.0045], ["Ga", 0.0007, 0.0027, 0.9986], ["Ga", 0.1694, 0.338, 0.9969], ["Ga", 0.3374, 0.6697, 0.0001], ["Ga", 0.3323, 0.1659, 0.9994], ["Ga", 0.5009, 0.5035, 0.0001], ["Ga", 0.6696, 0.8366, 0.0018], ["Ga", 0.5013, 0.0011, 0.0011], ["Ga", 0.6713, 0.3336, 0.0004], ["Ga", 0.8345, 0.6666, 0.9997], ["Ga", 0.8375, 0.1693, 0.0014], ["N", 0.1692, 0.6687, 0.0138], ["N", 0.3364, 0.0048, 0.0151], ["N", 0.1685, 0.1717, 0.0128], ["N", 0.3353, 0.5026, 0.0135], ["N", 0.5007, 0.834, 0.0145], ["N", 0.5023, 0.335, 0.0123], ["N", 0.6679, 0.6655, 0.0144], ["N", 0.8376, 0.0028, 0.0145], ["N", 0.669, 0.1691, 0.015], ["N", 0.8362, 0.5007, 0.0136], ["N", 0.9966, 0.8344, 0.0144], ["N", 0.006, 0.3411, 0.0127], ["Ga", 0.1668, 0.6658, 0.056], ["Ga", 0.3348, 0.0018, 0.0566], ["Ga", 0.1667, 0.1677, 0.0551], ["Ga", 0.3332, 0.4999, 0.0556], ["Ga", 0.4998, 0.8332, 0.0562], ["Ga", 0.5003, 0.3335, 0.0553], ["Ga", 0.6668, 0.666, 0.056], ["Ga", 0.8345, 0.0004, 0.0561], ["Ga", 0.667, 0.1671, 0.0563], ["Ga", 0.8341, 0.5002, 0.0557], ["Ga", 0.9981, 0.8336, 0.0562], ["Ga", 0.0018, 0.3351, 0.0552], ["N", 0.0, 0.5, 0.0699], ["N", 0.1667, 0.8333, 0.0699], ["N", 0.0, 0.0, 0.0699], ["N", 0.1667, 0.3333, 0.0699], ["N", 0.3333, 0.6667, 0.0699], ["N", 0.3333, 0.1667, 0.0699], ["N", 0.5, 0.5, 0.0699], ["N", 0.6667, 0.8333, 0.0699], ["N", 0.5, 0.0, 0.0699], ["N", 0.6667, 0.3333, 0.0699], ["N", 0.8333, 0.6667, 0.0699], ["N", 0.8333, 0.1667, 0.0699], ["Ga", 0.0, 0.5, 0.1121], ["Ga", 0.1667, 0.8333, 0.1121], ["Ga", 0.0, 0.0, 0.1121], ["Ga", 0.1667, 0.3333, 0.1121], ["Ga", 0.3333, 0.6667, 0.1121], ["Ga", 0.3333, 0.1667, 0.1121], ["Ga", 0.5, 0.5, 0.1121], ["Ga", 0.6667, 0.8333, 0.1121], ["Ga", 0.5, 0.0, 0.1121], ["Ga", 0.6667, 0.3333, 0.1121], ["Ga", 0.8333, 0.6667, 0.1121], ["Ga", 0.8333, 0.1667, 0.1121], ["N", 0.1667, 0.6667, 0.126], ["N", 0.3333, 1.0, 0.126], ["N", 0.1667, 0.1667, 0.126], ["N", 0.3333, 0.5, 0.126], ["N", 0.5, 0.8333, 0.126], ["N", 0.5, 0.3333, 0.126], ["N", 0.6667, 0.6667, 0.126], ["N", 0.8333, 1.0, 0.126], ["N", 0.6667, 0.1667, 0.126], ["N", 0.8333, 0.5, 0.126], ["N", 0.0, 0.8333, 0.126], ["N", 1.0, 0.3333, 0.126], ["Ga", 0.1667, 0.6667, 0.1682], ["Ga", 0.3333, 1.0, 0.1682], ["Ga", 0.1667, 0.1667, 0.1682], ["Ga", 0.3333, 0.5, 0.1682], ["Ga", 0.5, 0.8333, 0.1682], ["Ga", 0.5, 0.3333, 0.1682], ["Ga", 0.6667, 0.6667, 0.1682], ["Ga", 0.8333, 1.0, 0.1682], ["Ga", 0.6667, 0.1667, 0.1682], ["Ga", 0.8333, 0.5, 0.1682], ["Ga", 0.0, 0.8333, 0.1682], ["Ga", 1.0, 0.3333, 0.1682], ["N", 0.0, 0.5, 0.182], ["N", 0.1667, 0.8333, 0.182], ["N", 0.0, 0.0, 0.182], ["N", 0.1667, 0.3333, 0.182], ["N", 0.3333, 0.6667, 0.182], ["N", 0.3333, 0.1667, 0.182], ["N", 0.5, 0.5, 0.182], ["N", 0.6667, 0.8333, 0.182], ["N", 0.5, 0.0, 0.182], ["N", 0.6667, 0.3333, 0.182], ["N", 0.8333, 0.6667, 0.182], ["N", 0.8333, 0.1667, 0.182], ["Ga", 0.0, 0.5, 0.2243], ["Ga", 0.1667, 0.8333, 0.2243], ["Ga", 0.0, 0.0, 0.2243], ["Ga", 0.1667, 0.3333, 0.2243], ["Ga", 0.3333, 0.6667, 0.2243], ["Ga", 0.3333, 0.1667, 0.2243], ["Ga", 0.5, 0.5, 0.2243], ["Ga", 0.6667, 0.8333, 0.2243], ["Ga", 0.5, 0.0, 0.2243], ["Ga", 0.6667, 0.3333, 0.2243], ["Ga", 0.8333, 0.6667, 0.2243], ["Ga", 0.8333, 0.1667, 0.2243], ["N", 0.1667, 0.6667, 0.2381], ["N", 0.3333, 1.0, 0.2381], ["N", 0.1667, 0.1667, 0.2381], ["N", 0.3333, 0.5, 0.2381], ["N", 0.5, 0.8333, 0.2381], ["N", 0.5, 0.3333, 0.2381], ["N", 0.6667, 0.6667, 0.2381], ["N", 0.8333, 1.0, 0.2381], ["N", 0.6667, 0.1667, 0.2381], ["N", 0.8333, 0.5, 0.2381], ["N", 0.0, 0.8333, 0.2381], ["N", 1.0, 0.3333, 0.2381], ["H", 0.3333, 1.0, 0.2601], ["H", 0.1667, 0.1667, 0.2601], ["H", 0.3333, 0.5, 0.2601], ["H", 0.5, 0.8333, 0.2601], ["H", 0.6667, 0.6667, 0.2601], ["H", 0.6667, 0.1667, 0.2601], ["H", 0.8333, 0.5, 0.2601], ["H", 0.0, 0.8333, 0.2601], ["H", 1.0, 0.3333, 0.2601], ["B", 0.591, 0.2572, 0.8407], ["B", 0.5221, 0.7273, 0.7173], ["O", 0.0204, 0.0631, 0.6446], ["O", 0.0775, 0.0954, 0.7339], ["O", 0.6634, 0.4945, 0.9179], ["O", 0.3433, 0.0736, 0.7908], ["O", 0.8955, 0.5659, 0.8881], ["O", 0.8277, 0.3101, 0.9123], ["O", 0.322, 0.6648, 0.9592], ["O", 0.7891, 0.3594, 0.7592], ["Hf", 0.8695, 0.1892, 0.8844], ["Hf", 0.1929, 0.7148, 0.9397], ["O", 0.3551, 0.1448, 0.7345], ["O", 0.298, 0.8895, 0.9166], ["O", 0.6933, 0.6875, 0.8623], ["O", 0.9251, 0.6743, 0.8386], ["O", 0.1695, 0.5837, 0.9075], ["O", 0.0066, 0.5496, 0.9578], ["O", 0.6552, 0.2951, 0.6444], ["Hf", 0.679, 0.6843, 0.9383], ["O", 0.0413, 0.8471, 0.7544], ["B", 0.0829, 0.9996, 0.8336], ["O", 0.5912, 0.2362, 0.8116], ["O", 0.0291, 0.4266, 0.8686], ["O", 0.6837, 0.0487, 0.8094], ["O", 0.8354, 0.8673, 0.6928], ["Hf", 0.8873, 0.4743, 0.8493], ["O", 0.0098, 0.9289, 0.8569], ["O", 0.122, 0.9374, 0.6852], ["Hf", 0.5458, 0.5836, 0.8344], ["Hf", 0.8373, 0.4884, 0.9298], ["O", 0.6994, 0.8442, 0.6459], ["O", 0.3469, 0.9561, 0.6811], ["O", 0.1498, 0.3663, 0.7572], ["O", 0.5162, 0.0076, 0.9625], ["O", 0.813, 0.6382, 0.9602], ["B", 0.2579, 0.3786, 0.773], ["O", 0.5134, 0.6806, 0.9124], ["O", 0.1925, 0.3087, 0.6432], ["Hf", 0.9004, 0.7559, 0.8792], ["O", 0.6838, 0.3712, 0.8551], ["O", 0.4805, 0.8217, 0.713], ["O", 0.5042, 0.6388, 0.6933], ["O", 0.831, 0.157, 0.6397], ["Hf", 0.5061, 0.0103, 0.7083], ["O", 0.0271, 0.0053, 0.9598], ["O", 0.4945, 0.5013, 0.9585], ["Hf", 0.6764, 0.1338, 0.9398], ["O", 0.5854, 0.7104, 0.7403], ["O", 0.7911, 0.8228, 0.906], ["O", 0.8016, 0.5754, 0.7673], ["Hf", 0.3322, 0.4863, 0.6719], ["O", 0.3837, 0.3846, 0.8472], ["O", 0.173, 0.4873, 0.6962], ["O", 0.1482, 0.7338, 0.7979], ["O", 0.5494, 0.0516, 0.7491], ["Hf", 0.0915, 0.5859, 0.676], ["B", 0.8219, 0.4622, 0.7784], ["B", 0.7518, 0.0913, 0.8342], ["O", 0.8345, 0.1732, 0.9629], ["O", 0.6769, 0.3282, 0.9589], ["B", 0.2135, 0.9064, 0.6723], ["O", 0.196, 0.3745, 0.9581], ["O", 0.457, 0.1668, 0.8521], ["O", 0.1736, 0.8521, 0.9652], ["Hf", 0.4969, 0.3199, 0.9357], ["O", 0.4626, 0.8973, 0.8696], ["O", 0.3743, 0.5043, 0.7778], ["Hf", 0.6935, 0.6794, 0.6714], ["O", 0.5419, 0.4368, 0.804], ["O", 0.5338, 0.1797, 0.9129], ["O", 0.2712, 0.6088, 0.647], ["O", 0.7654, 0.006, 0.8547], ["O", 0.9492, 0.2025, 0.692], ["O", 0.2682, 0.7316, 0.8404], ["Hf", 0.5748, 0.5695, 0.7688], ["B", 0.1418, 0.4863, 0.8865], ["O", 0.8146, 0.2303, 0.8446], ["Hf", 0.3271, 0.5054, 0.9305], ["B", 0.4781, 0.2577, 0.728], ["Hf", 0.2369, 0.2543, 0.8776], ["O", 0.5091, 0.5291, 0.6461], ["O", 0.0267, 0.8035, 0.9143], ["Hf", 0.7451, 0.44, 0.7248], ["O", 0.2514, 0.0899, 0.8968], ["O", 0.8927, 0.4918, 0.8034], ["B", 0.1629, 0.1688, 0.6462], ["O", 0.9637, 0.4547, 0.6446], ["O", 0.6741, 0.8167, 0.9636], ["Hf", 0.9733, 0.729, 0.7964], ["O", 0.5772, 0.2499, 0.7092], ["O", 0.3381, 0.1622, 0.959], ["O", 0.8152, 0.6544, 0.645], ["O", 0.6795, 0.0751, 0.6848], ["Hf", 0.7917, 0.2781, 0.667], ["O", 0.0559, 0.9429, 0.8058], ["O", 0.6541, 0.6989, 0.8009], ["Hf", 0.8369, 0.0255, 0.6712], ["Hf", 0.3876, 0.2476, 0.8151], ["Hf", 0.5213, 0.0456, 0.7897], ["Hf", 0.3984, 0.0342, 0.8882], ["Hf", 0.113, 0.2793, 0.7186], ["O", 0.0386, 0.1809, 0.8874], ["Hf", 0.1868, 0.0568, 0.7626], ["O", 0.2534, 0.2546, 0.783], ["O", 0.5403, 0.392, 0.7402], ["O", 0.2857, 0.3291, 0.698], ["Hf", 0.6368, 0.834, 0.8836], ["O", 0.4727, 0.7109, 0.8502], ["O", 0.2386, 0.4443, 0.8875], ["B", 0.2701, 0.7701, 0.8117], ["O", 0.3686, 0.3542, 0.9119], ["O", 0.3958, 0.8478, 0.7993], ["O", 0.1632, 0.8009, 0.6496], ["O", 0.2653, 0.1371, 0.6429], ["B", 0.3989, 0.7806, 0.8526], ["O", 0.8775, 0.426, 0.6971], ["O", 0.0574, 0.6925, 0.705], ["O", 0.1929, 0.1342, 0.8378], ["Hf", 0.9774, 0.8137, 0.7128], ["O", 0.7022, 0.0259, 0.9065], ["O", 0.7768, 0.6222, 0.7063], ["Hf", 0.1541, 0.9801, 0.9362]]}, "definitions": "The barrier for holes is the channel's valence edge less the insulator's, and that for electrons is the insulator's conduction edge less the channel's. By our own rule, the glass's valence edge passes over one filled level for every 20 anions, which in oxides usually puts it 0.2 to 0.7 eV under the highest, and with nitrogen can put it further. Its conduction edge passes over up to as many empty levels that are spread over fewer than ten atoms.", "run_times": ["r²SCAN and HSE06 on the channel's crystal (4 atoms): 11 s on 16 vCPUs (Intel Xeon).", "melt, quench and vibrations of the glass with PET-MAD, 6 runs (114 atoms): 2,538 to 2,713 s each on 4 vCPUs (AMD EPYC).", "r²SCAN relaxation of the glass in the DFT code, 6 runs (114 atoms): 170 to 969 s each on 16 vCPUs (AMD EPYC, Intel Xeon).", "levels of the glass in the DFT code, once with HSE06 and twice with dielectric-dependent PBE0, 6 runs (114 atoms): 505 to 909 s each on 16 vCPUs (AMD EPYC, Intel Xeon).", "melt and quench of the insulator on the channel with PET-MAD, 10 runs (291 atoms): 1,188 to 1,873 s each on 16 vCPUs (AMD EPYC).", "r²SCAN relaxation of the stack in the DFT code, 10 runs (381 atoms): 717 to 1,431 s each on 16 vCPUs (Intel Xeon)."]}